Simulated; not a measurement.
{"formula": "Ca3Mg2V3O12", "space_group": "I4_1/acd", "property": "effective masses", "method": {"name": "r²SCAN+U without spin–orbit coupling or phonons, as the bare bands' conductivity masses, averaged over each edge's carriers at 300 K", "program": "The DFT code and BoltzTraP2 26.3.1"}, "notes": ["A carrier's mass is the harmonic mean over directions.", "The distance to the next band is the least at one k-point, among the states within 0.1 eV of the edge.", "A density-of-states mass is that of one band with both spins which would hold as many carriers.", "The moments are held in their order, which a real crystal may have lost at 300 K. Another order, even of nearly the same energy, can halve or double a heavy mass.", "These masses can depend strongly on the U, and with the same U two codes differed by a quarter in one of our tests. Real carriers in such a crystal may hop as small polarons, which are left out.", "The remaining notes are on the crystal's structure and ground state.", "r²SCAN+U can choose the wrong magnetic order, or give one to a crystal that really has none.", "A U can give moments to a compound with one d electron that really has none, as it does the metal SrVO₃, and VO₂, whose ions really pair.", "With a U, an order of the d orbitals can distort a crystal far more than it really does."], "caution": "Some of these results are doubtful; see the notes after them.", "values": {"electron_mass_mₑ": 21, "electron_masses_by_direction_mₑ": {"in the ab plane": 34, "along c": 12}, "electron_density_of_states_mass_mₑ": 13, "effective_density_of_conduction_states_at_300_K_per_cm3": 1.1e+21, "conduction_bottom_at": "Γ", "distance_to_the_next_conduction_band_of_its_spin_eV": 0.0, "distance_to_the_conduction_bottom_of_the_other_spin_eV": 0.01, "hole_mass_mₑ": 13, "hole_masses_by_direction_mₑ": {"in the ab plane": 13, "along c": 13}, "hole_density_of_states_mass_mₑ": 4.6, "effective_density_of_valence_states_at_300_K_per_cm3": 2.4e+20, "valence_top_at": "Γ", "distance_to_the_next_valence_band_of_its_spin_eV": 0.0, "distance_to_the_valence_top_of_the_other_spin_eV": 2.91}, "structure": {"origin_choice": 2, "cell": {"a": 12.381, "c": 12.514}, "sites": [["Ca", "8b", 0, 0.25, 0.125], ["Ca", "16e", 0.1226, 0, 0.25], ["Mg", "16c", 0, 0, 0], ["V", "8a", 0, 0.25, 0.375], ["V", "16e", 0.3733, 0, 0.25], ["O", "32g", 0.0404, 0.0503, 0.6556], ["O", "32g", 0.0543, 0.1544, 0.9698], ["O", "32g", 0.1559, 0.0364, 0.4471]], "relaxed_in": "r²SCAN+U (U = 1 eV on V)", "starting_structure": "a guess, made by putting other elements into another crystal's structure, and relaxing or resizing it with learned potentials"}, "ground_state": {"method": "r²SCAN+U", "program": "dft", "energy_above_hull_meV_per_atom": 0, "magnetic_order": "ferromagnetic"}, "notes_on_the_results": {"notes": ["The gap of these bands, 0.60 eV, is well under HSE06's, 2.07, but HSE06 can overstate the gaps of such compounds, so either may be the nearer.", "A check of the slopes at some points suggests that the interpolation makes the electrons about 8% too heavy.", "The remaining notes are on the crystal's structure and ground state.", "The crystal's relaxation began in space group Ia-3d with 80 atoms in the primitive cell, and didn't keep that symmetry."], "on_the_method": {"known_error": "We have no test on magnets or on bands as narrow as its electrons' and holes', whose masses depend strongly on the functional and the U, and whose real carriers often hop as small polarons."}}, "run_times": {"this_property": ["r²SCAN+U single point with band energies, 6 runs (80 atoms, 45 k-points, spin-polarised): from 2.7 min (bands at 1 k-point) to 40 min (bands at 320 k-points) on 16 vCPUs (Intel Xeon), summing to 94 min.", "BoltzTraP2, band interpolation and Boltzmann transport (80 atoms, 38 bands, 94 irreducible k-points): 5 s on 4 vCPUs (AMD EPYC).", "Together these used 25 vCPU-hours."]}}